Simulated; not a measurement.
{"material": "amorphous In₅₄Sn₄₆ oxide", "nominal_atomic_percent": {"In": 19.78, "O": 63.37, "Sn": 16.85}, "how_its_cells_were_made": "The learned potential PET-MAD-S 1.6 cooled 6 melts of about 101 atoms (starting temperature 3500 to 4000 K) at 77 to 250 K/ps, with its pressure corrected to DFT's, to 45% of their starting temperature, and then to 300 K in a few ps. VASP, in r²SCAN+rVV10 without spin, then relaxed each glass's atoms and volume at 0 K. Springs kept the hot anions from pairing. So fast a quench leaves more disorder than a real glass has, and the composition may really crystallise or unmix.", "cell": "Number 4 of 6. One cell's values scatter about the glass's.", "atoms_in_the_cell": {"In": 20, "O": 64, "Sn": 17}, "structure": {"method": "A learned potential's quench, last relaxed in r²SCAN+rVV10 by our DFT code.", "cubic_cell_side_angstrom": 11.05, "positions_angstrom": {"In": [[1.33, 7.23, 3.94], [4.92, 0.61, 7.52], [10.82, 6.3, 9.42], [5.61, 10.98, 10.98], [2.62, 7.39, 0.77], [1.4, 0.9, 7.05], [5.66, 5.67, 0.55], [4.29, 9.19, 5.2], [6.89, 6.28, 4.43], [7.91, 8.36, 10.22], [1.75, 2.95, 9.58], [1.54, 8.1, 7.18], [0.05, 9.19, 0.77], [2.6, 10.26, 9.56], [6.69, 8.96, 2.36], [7.58, 2.76, 2.16], [3.53, 4.65, 3.56], [8.63, 6.21, 1.44], [7.54, 5.4, 8.35], [7.71, 0.4, 4.93]], "O": [[8.55, 2.26, 0.36], [8.05, 4.43, 4.52], [3.61, 3.58, 10.27], [4.36, 7.11, 10.81], [8.06, 9.48, 8.35], [7.59, 10.01, 0.58], [8.67, 9.63, 5.79], [7.93, 6.99, 6.21], [7.91, 2.01, 6.26], [1.54, 2.62, 0.82], [5.42, 4.82, 4.43], [2.77, 8.38, 2.66], [9.5, 5.47, 7.9], [8.22, 10.24, 3.27], [7.17, 0.63, 9.75], [10.89, 8.52, 2.7], [0.43, 2.78, 7.97], [1.78, 0.41, 3.1], [3.67, 0.72, 0.67], [0.67, 7.29, 0.03], [5.13, 8.26, 6.94], [7.15, 4.76, 1.75], [10.33, 0.55, 6.57], [0.98, 10.07, 7.99], [9.57, 2.16, 3.16], [3.68, 2.59, 3.07], [2.7, 8.26, 8.89], [5.91, 2.21, 0.7], [1.91, 5.91, 2.22], [4.28, 10.76, 3.75], [8.37, 3.33, 8.71], [0.65, 4.63, 10.37], [10.58, 0.25, 1.09], [6.18, 4.44, 7.06], [10.9, 8.22, 5.37], [0.86, 5.98, 7.23], [0.8, 3.45, 3.13], [6.16, 10.54, 6.15], [3.27, 10.99, 6.26], [9.79, 0.82, 9.03], [9.81, 9.55, 10.23], [10.47, 3.58, 5.9], [2.55, 8.13, 5.42], [1.83, 2.23, 5.46], [2.54, 1.11, 8.85], [6.91, 7.39, 0.91], [6.24, 4.55, 9.88], [10.52, 5.91, 4.52], [2.09, 9.63, 0.42], [5.42, 2.24, 8.69], [4.74, 10.11, 9.19], [2.81, 3.56, 7.67], [6.63, 7.31, 8.9], [2.2, 5.26, 4.94], [4.85, 2.13, 5.86], [6.71, 1.94, 3.82], [4.98, 9.6, 1.36], [9.99, 4.8, 1.99], [10.45, 8.0, 7.95], [8.32, 7.39, 3.23], [5.91, 8.18, 4.21], [4.16, 4.65, 1.58], [4.01, 5.91, 8.22], [8.99, 6.56, 10.46]], "Sn": [[3.2, 10.29, 2.08], [0.38, 1.59, 2.34], [7.01, 2.62, 9.97], [0.8, 4.54, 1.31], [3.91, 2.69, 1.01], [7.06, 8.78, 6.79], [8.95, 0.34, 10.83], [10.0, 4.02, 4.0], [10.04, 6.59, 6.37], [9.57, 2.3, 7.44], [9.99, 10.07, 8.01], [1.39, 4.11, 6.4], [3.43, 1.32, 4.63], [4.58, 4.08, 8.42], [9.47, 8.85, 4.06], [4.61, 7.65, 8.83], [6.47, 3.3, 5.39]]}}, "density": {"method": "The volume that VASP's r²SCAN+rVV10 gave after the learned potential's quench.", "known_error": "It was 4% from the measured density (root mean square) in 45 oxide glasses and dense films.", "g_per_cm3": 6.57}, "thermal_conductivity": {"method": "Calculated by the harmonic theory of Allen and Feldman, in r²SCAN+rVV10 without spin, by our plane-wave PAW DFT code. That relaxed the cell's atoms again at its volume, to 0.003 eV/Å, and found its force constants by perturbation theory, at 500 eV and Γ. They were interpolated to 4×4×4 wavevectors, with the long-ranged forces of the Born charges. A mode's diffusivity sums its couplings to the others by the heat flux, and we gave that sum's delta function a Gaussian's standard deviation of 1 meV, which is four spacings of the lower half of the modes. The modes have Bose–Einstein statistics, and the structure is frozen at every temperature. Anharmonicity, the long free paths of sound waves, any electrons' heat and a film's interfaces are left out.", "known_error": "It usually reads low, and it failed its check on films. For about 55 bulk oxide glasses at room temperature, it gave a median 0.8 of the measured value, and 0.65 to 1.1 for eight in ten. About a quarter of those were measured as diffusivities, which we multiplied by our own heat capacities. For 19 oxide and nitride films the median was 0.8 too, but that range was 0.5 to 1.6, and it predicted the changes between one laboratory's films no better than assuming none. In–Zn and In–Ga–Zn oxides read 0.45 to 0.75, and no oxide of Hf or Zr could be checked. Other temperatures are nearly unchecked, and the cold values can be much lower still, as Si₃N₄'s was at 100 K.", "at_300_k_w_per_m_k": 0.784, "along_x_y_and_z_at_300_k_w_per_m_k": [0.775, 0.768, 0.809], "by_temperature_w_per_m_k": {"100 K": 0.434, "150 K": 0.574, "200 K": 0.671, "250 K": 0.738, "300 K": 0.784, "400 K": 0.84, "500 K": 0.871, "600 K": 0.889}}, "dielectric_response": {"method": "Perturbation theory in r²SCAN+rVV10 by our DFT code, on a shifted 2×2×2 mesh, with the ions' part from the harmonic modes at Γ. One soft mode can dominate that part in a cell.", "known_error": "These weren't themselves checked against measurements. In 356 oxide cells both constants were a median 2% above those of a method in VASP, whose static constant erred by about 25% against measured oxides. That one was 1.6 to 1.8 times too high for five of nine films with much La or Zr, and only 0.4 to 0.6 of the four highest measured constants, those of Nb₂O₅, SrTa₂O₆, LaLuO₃ and a bismuth borate.", "electronic_dielectric_constant": 4.35, "static_dielectric_constant": 14.5, "mean_born_charges_e": {"In": 3.29, "O": -2.1, "Sn": 4.04}}, "notes_on_the_results": {"remarks": ["1 of the 6 melts showed Bragg peaks at first, and ended amorphous only when cooled again, faster."]}, "run_times": ["r²SCAN+rVV10 relaxation, perturbation theory with a field and Allen–Feldman sums in our DFT code (101 atoms): 620 s on 16 vCPUs (AMD EPYC)."]}